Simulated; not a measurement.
{"material": "amorphous Al₂O₃", "defect": "Pt in place of Al", "method": "These results are calculated by density functional theory, in the hybrid HSE06 unless a key names another functional. The film is modelled by 6 periodic cells, with no surface, which were chosen from 8 for a low energy and a wide gap. First the learned potential PET-MAD-S 1.6 quenched them from the melt at about 60 K/ps, with springs to keep hot anions from pairing. r²SCAN then aged each by keeping whichever of over 100 local disturbances lowered it, and r²SCAN+rVV10 relaxed it to zero stress. Plain r²SCAN then relaxed its atoms once more. Each site is a random Al atom of a cell. The film only relaxes about the defect, and isn't melted or annealed with it, so an impurity that was there during growth may be bonded otherwise. Our plane-wave PAW DFT code relaxed each charge at fixed volume and spin, first in r²SCAN (500 eV) from distorted starts and from the neighbouring charges' structures, and then in HSE06 (450 eV) from the best of those, at the k-point (¼, ¼, ¼), with Γ too for the band edges. Spin–orbit coupling and zero-point motion are left out. Charged cells have Kumagai and Oba's correction, and vertical levels that of Gake et al., both in our own code, with the film's dielectric constants from perturbation theory in r²SCAN, at Γ in one to three of its cells.", "known_error": "In our tests, mostly on vacancies, H and main-group guests in oxides and nitrides, a site's thermodynamic level in HSE06 moved by 0.05 eV in VASP at the same structures (root mean square), by 0.2 in a cell four times as large, and by 0.2 with 60% more starts, which moved a mean of six sites by 0.1. Most hardly moved, and a few by 1 eV or more. Those starts moved HSE06's vertical levels by 0.4 eV, and formation energies in both HSE06 and r²SCAN by 0.2, apart from two sites in Si₃N₄. Where we compared them, HSE06's gaps of such cells lay from about 1.5 eV under measured ones (SiO₂ and AlN) to about 1 over (Nb₂O₅), so whether a level near an edge is in a real film's gap isn't settled.", "check_against_measurements": "In HSE06, eleven vertical levels in amorphous oxides were 0.9 eV from measured absorption, photoemission and detrapping energies (root mean square), which misses our bar of 0.6, though an absorption also has the attraction that these leave out. The error in a change was 1.2 eV, against 2.1 for predicting none. HSE06's thermodynamic levels in two silicate glasses failed against redox potentials in melts: under 80% of pairs were in order, and changes were worse than predicting none. A melt compensates each charge and these cells don't, and the errors follow the defect's charge, by about 1 eV for each unit.", "definitions": "A level is the Fermi level at which two relaxed charges are equal in energy, whatever barrier lies between them. A vertical level keeps the atoms of its first charge, and has no attraction between electron and hole. Each method's edges are its own highest filled and lowest empty levels of the same cell with nothing added. They can be tail states, and they and the film's own traps can lie on the miscoordinated atoms that a fast quench leaves. U is the level at which a charge gains an electron less that at which it loses one. It is given only at sites where every carrier is on or beside the defect, and the spin on the Pt changes in both steps with no bond between anions made or broken, so its mean needn't be the difference of the mean levels. A carrier counts as spread if under about half of it lies in a sphere of 15 atoms' volume. So small a cell can't hold a shallow, hydrogen-like state. A state with no unpaired electron is spin-restricted. Each method has its own state of each charge, which is the lowest that it found, except that one with a spread carrier has to be 0.7 eV lower to count, and one with a carrier trapped elsewhere 0.5 eV. Charges that weren't tried can be lower, as the film itself can trap further carriers. A bond is any contact within 0.45 Å of the covalent radii's sum that no third atom bridges at over 80°. Formation energies have the Fermi level at the method's own valence edge, and exchange atoms with fcc Pt and fcc Al. They leave out what the glass itself gained, where undoing the defect shows a gain. If the Pt held all the change, its formal valence would be the charge plus 3. An atom's spin or share is that in its Voronoi cell.", "charges_tried": ["+1", "0", "−1", "−2", "−3"], "site": "2 of 6", "place_angstrom": [6.62, 8.23, 0.24], "bonds_of_the_Al_that_was_there_in_r2scan": "O at 1.76, O at 1.79, O at 1.84, O at 1.90, O at 1.95 Å", "the_host_cells_atoms_by_number_of_bonds_in_r2scan": {"Al": {"4": 15, "5": 23, "6": 6}, "O": {"3": 53, "4": 13}}, "structure_before_relaxing_made_from_the_r2scan_host": {"lattice_angstrom": [[10.613, 0.201, -0.081], [0.205, 10.437, 0.081], [-0.082, 0.079, 10.507]], "positions_angstrom": {"Al1": [0.09, 1.56, 0.84], "Al2": [10.36, 4.73, 2.03], "Al3": [6.08, 9.12, 5.41], "Al4": [9.08, 7.19, 0.72], "Al5": [10.92, 10.19, 6.19], "Al6": [1.1, 4.56, 4.69], "Al7": [9.06, 8.56, 5.36], "Al8": [1.17, 6.33, 0.69], "Al9": [4.14, 3.89, 6.07], "Al10": [7.08, 5.2, 1.77], "Al11": [8.58, 2.74, 2.85], "Al12": [2.58, 0.48, 10.49], "Al13": [9.51, 4.34, 10.03], "Al14": [2.22, 7.5, 3.26], "Al15": [2.23, 0.08, 2.8], "Al16": [2.49, 2.92, 2.47], "Al17": [5.13, 1.25, 6.06], "Al18": [7.21, 7.86, 8.08], "Al19": [0.53, 5.56, 7.91], "Al20": [8.42, 10.6, 7.16], "Al21": [1.73, 3.21, 9.79], "Al22": [7.7, 0.56, 4.2], "Al23": [4.94, 3.39, 0.65], "Al24": [4.23, 6.46, 1.15], "Al25": [4.42, 6.78, 4.52], "Al26": [8.57, 10.39, 1.24], "Al27": [3.4, 0.84, 7.99], "Al28": [3.11, 9.39, 5.75], "Al29": [7.22, 7.48, 3.51], "Al30": [3.38, 5.25, 9.05], "Al31": [4.31, 8.61, 8.99], "Al32": [5.32, 0.55, 1.58], "Al33": [9.28, 2.84, 5.79], "Al34": [1.35, 7.0, 5.89], "Al35": [0.6, 8.96, 0.97], "Al36": [8.89, 1.88, 8.99], "Al37": [0.77, 8.59, 8.83], "Al38": [8.07, 4.79, 7.88], "Al39": [5.87, 0.5, 9.29], "Al40": [1.98, 2.05, 5.36], "Al41": [5.67, 2.74, 3.42], "Al42": [5.21, 6.2, 7.2], "Al43": [8.29, 5.3, 4.63], "O44": [8.32, 8.74, 7.01], "O45": [2.55, 9.13, 3.89], "O46": [5.61, 7.96, 4.1], "O47": [4.9, 7.86, 0.37], "O48": [7.68, 9.16, 4.2], "O49": [2.32, 1.61, 3.64], "O50": [1.3, 4.11, 2.92], "O51": [4.42, 4.56, 7.69], "O52": [2.65, 3.84, 5.13], "O53": [8.09, 3.51, 9.12], "O54": [4.93, 5.49, 5.53], "O55": [3.56, 0.18, 1.6], "O56": [6.92, 5.65, 3.52], "O57": [7.93, 7.68, 9.81], "O58": [6.89, 6.04, 7.9], "O59": [4.64, 10.19, 5.4], "O60": [0.76, 0.08, 1.77], "O61": [8.58, 7.0, 4.72], "O62": [9.1, 1.82, 7.19], "O63": [3.36, 1.94, 6.51], "O64": [9.35, 4.43, 3.54], "O65": [6.83, 9.94, 0.89], "O66": [7.57, 0.63, 8.7], "O67": [8.4, 4.39, 6.17], "O68": [5.33, 2.82, 5.15], "O69": [6.1, 9.01, 8.99], "O70": [10.71, 7.76, 10.08], "O71": [4.14, 6.87, 8.51], "O72": [3.13, 7.54, 5.64], "O73": [3.75, 6.57, 2.88], "O74": [10.49, 2.8, 9.6], "O75": [10.85, 8.54, 5.49], "O76": [1.85, 2.16, 0.93], "O77": [9.48, 8.92, 1.32], "O78": [8.15, 2.31, 4.53], "O79": [1.4, 6.33, 4.22], "O80": [1.78, 4.55, 8.55], "O81": [2.77, 6.14, 10.64], "O82": [0.5, 5.4, 6.19], "O83": [0.35, 2.83, 5.37], "O84": [1.73, 7.82, 1.67], "O85": [5.88, 7.9, 6.69], "O86": [1.59, 0.27, 5.76], "O87": [7.36, 7.29, 1.71], "O88": [10.36, 6.49, 1.81], "O89": [0.6, 4.6, 0.35], "O90": [8.48, 0.91, 2.59], "O91": [5.16, 1.19, 7.84], "O92": [9.6, 5.42, 8.55], "O93": [9.32, 0.88, 0.03], "O94": [9.36, 10.47, 5.44], "O95": [4.26, 3.12, 2.33], "O96": [1.21, 7.22, 7.77], "O97": [6.96, 3.41, 2.33], "O98": [9.81, 3.02, 1.61], "O99": [6.74, 0.37, 5.86], "O100": [2.28, 1.61, 9.1], "O101": [5.49, 5.13, 0.93], "O102": [5.94, 1.0, 3.18], "O103": [5.6, 1.76, 0.26], "O104": [8.56, 5.19, 0.74], "O105": [3.3, 9.5, 7.62], "O106": [3.5, 3.78, 10.14], "O107": [4.25, 10.33, 9.73], "O108": [1.6, 9.6, 10.1], "O109": [10.49, 9.99, 7.86], "Pt110": [6.62, 8.23, 0.24]}}, "gap_in_hse06_ev": 5.55, "gap_in_r2scan_ev": 4.45, "levels": [{"charges": "+1/0", "above_valence_edge_in_hse06_ev": 1.25, "below_conduction_edge_in_hse06_ev": 4.3, "above_valence_edge_in_r2scan_ev": 0.54}, {"charges": "0/−1", "above_valence_edge_in_hse06_ev": 2.51, "below_conduction_edge_in_hse06_ev": 3.05, "above_valence_edge_in_r2scan_ev": 1.77}, {"charges": "−1/−2", "above_valence_edge_in_hse06_ev": 4.89, "below_conduction_edge_in_hse06_ev": 0.66, "above_valence_edge_in_r2scan_ev": 3.91}, {"charges": "−2/−3", "above_valence_edge_in_hse06_ev": 4.04, "below_conduction_edge_in_hse06_ev": 1.52, "above_valence_edge_in_r2scan_ev": 3.13}, {"charges": "−1/−3", "above_valence_edge_in_hse06_ev": 4.46, "below_conduction_edge_in_hse06_ev": 1.09, "above_valence_edge_in_r2scan_ev": 3.52}], "vertical_levels": [{"from_charge": "+1", "to_charge": "0", "above_valence_edge_in_hse06_ev": 2.88, "below_conduction_edge_in_hse06_ev": 2.67}, {"from_charge": "0", "to_charge": "+1", "above_valence_edge_in_hse06_ev": 0.16, "below_conduction_edge_in_hse06_ev": 5.39}, {"from_charge": "0", "to_charge": "−1", "above_valence_edge_in_hse06_ev": 4.05, "below_conduction_edge_in_hse06_ev": 1.51}, {"from_charge": "−1", "to_charge": "0", "above_valence_edge_in_hse06_ev": 1.1, "below_conduction_edge_in_hse06_ev": 4.45}, {"from_charge": "−2", "to_charge": "−1", "above_valence_edge_in_hse06_ev": 1.76, "below_conduction_edge_in_hse06_ev": 3.79}, {"from_charge": "−2", "to_charge": "−3", "above_valence_edge_in_hse06_ev": 5.85, "below_conduction_edge_in_hse06_ev": -0.3, "notes_on_hse06": ["Here it lies within the conduction band."]}, {"from_charge": "−3", "to_charge": "−2", "above_valence_edge_in_hse06_ev": 2.57, "below_conduction_edge_in_hse06_ev": 2.98}], "u_by_charge_in_hse06_ev": {"0": 1.25, "−1": 2.39, "−2": -0.86}, "states_in_hse06": [{"charge": "+1", "unpaired_electrons": 0, "carriers": "on or beside the defect", "lowest_of_the_charges_tried_at_fermi_levels": "below 1.25 eV", "formation_energy_in_r2scan_ev": 8.01, "correction_included_in_hse06_ev": 0.47, "bonds_of_the_added_Pt": "O at 1.89, O at 1.94, O at 1.95, O at 1.98, O at 2.00 Å", "other_minima": [{"uncorrected_energy_over_this_in_hse06_ev": 0.08, "unpaired_electrons": 2}], "unpaired_electrons_tried_in_either_method": [0, 2, 4], "starts": {"HSE06": 2, "r²SCAN": 22}, "largest_force_ev_per_angstrom": 0.016, "relaxed_positions_of_atoms_that_moved_over_0.15_angstrom": {"Al4": [9.23, 7.11, 0.77], "Al12": [2.66, 0.26, 10.38], "Al24": [4.31, 6.49, 1.32], "Al28": [3.04, 9.46, 5.61], "Al31": [4.48, 8.65, 8.37], "O46": [5.63, 7.86, 4.3], "O47": [5.1, 8.06, 1.23], "O57": [8.06, 7.45, 9.71], "O58": [6.93, 6.05, 7.75], "O69": [6.23, 8.96, 9.03], "O81": [2.89, 6.18, 10.73], "O85": [5.65, 8.07, 6.9], "O87": [7.57, 7.17, 1.82], "O105": [3.24, 9.58, 7.45], "O107": [4.29, 10.13, 9.59], "Pt110": [6.78, 8.12, 0.26]}}, {"charge": "0", "unpaired_electrons": 1, "carriers": "on or beside the defect", "lowest_of_the_charges_tried_at_fermi_levels": "above 1.25 eV and below 2.51 eV", "formation_energy_in_r2scan_ev": 8.55, "bonds_of_the_added_Pt": "O at 1.96, O at 1.99, O at 2.00, O at 2.00, O at 2.21 Å", "atoms_with_most_spin": [{"atom": "Pt110", "spin": 0.67}, {"atom": "O65", "spin": 0.18, "from_the_added_atom_angstrom": 2.2, "bonds": "Al at 1.81, Al at 1.82, Al at 2.07, Pt at 2.21 Å"}], "unpaired_electrons_tried_in_either_method": [1, 3], "starts": {"HSE06": 1, "r²SCAN": 13}, "largest_force_ev_per_angstrom": 0.012, "relaxed_positions_of_atoms_that_moved_over_0.15_angstrom": {"Al12": [2.66, 0.28, 10.41], "Al24": [4.27, 6.51, 1.35], "Al28": [3.05, 9.46, 5.62], "Al31": [4.47, 8.64, 8.37], "O44": [8.18, 8.74, 6.89], "O46": [5.63, 7.86, 4.3], "O47": [5.01, 8.07, 1.29], "O57": [8.21, 7.63, 9.68], "O65": [6.85, 10.12, 0.76], "O73": [3.65, 6.48, 3.04], "O81": [2.87, 6.18, 10.75], "O85": [5.61, 8.04, 6.89], "O87": [7.54, 7.11, 1.83], "O105": [3.23, 9.57, 7.46], "O107": [4.27, 10.13, 9.59], "Pt110": [6.66, 7.97, 0.25]}}, {"charge": "−1", "unpaired_electrons": 0, "carriers": "on or beside the defect", "lowest_of_the_charges_tried_at_fermi_levels": "above 2.51 eV and below 4.46 eV", "formation_energy_in_r2scan_ev": 10.32, "correction_included_in_hse06_ev": 0.03, "bonds_of_the_added_Pt": "O at 1.99, O at 1.99, O at 2.03, O at 2.07 Å", "unpaired_electrons_tried_in_either_method": [0, 2], "starts": {"HSE06": 1, "r²SCAN": 16}, "largest_force_ev_per_angstrom": 0.023, "relaxed_positions_of_atoms_that_moved_over_0.15_angstrom": {"Al23": [4.83, 3.5, 0.72], "O47": [4.56, 8.04, 0.42], "O57": [8.21, 7.66, 9.64], "O65": [6.84, 10.33, 0.7], "O87": [7.48, 7.1, 1.74], "O103": [5.44, 1.95, 0.28], "O104": [8.58, 5.01, 0.77], "Pt110": [6.55, 7.84, 0.05]}}, {"charge": "−2", "unpaired_electrons": 1, "carriers": "on or beside the defect", "formation_energy_in_r2scan_ev": 14.23, "correction_included_in_hse06_ev": 0.45, "bonds_of_the_added_Pt": "O at 2.01, O at 2.06 Å", "atoms_with_most_spin": [{"atom": "Pt110", "spin": 0.73}, {"atom": "O101", "spin": 0.11, "from_the_added_atom_angstrom": 2.5, "bonds": "Al at 1.75, Al at 1.75 Å"}], "other_minima": [{"uncorrected_energy_over_this_in_hse06_ev": 0.1, "unpaired_electrons": 1}], "unpaired_electrons_tried_in_either_method": [1, 3], "starts": {"HSE06": 2, "r²SCAN": 15}, "largest_force_ev_per_angstrom": 0.009, "relaxed_positions_of_atoms_that_moved_over_0.15_angstrom": {"Al3": [6.01, 9.12, 5.27], "Al4": [9.16, 7.35, 0.73], "Al6": [0.9, 4.57, 4.63], "Al10": [7.23, 5.05, 1.82], "Al11": [8.58, 2.49, 2.79], "Al14": [2.17, 7.54, 3.52], "Al18": [7.34, 7.86, 8.35], "Al24": [3.63, 7.08, 1.34], "Al25": [4.5, 6.94, 4.68], "Al35": [0.75, 8.93, 0.97], "Al39": [5.89, 0.32, 9.27], "O44": [8.17, 8.75, 7.02], "O46": [5.63, 8.03, 3.85], "O47": [4.22, 8.19, 0.15], "O50": [1.39, 4.22, 2.84], "O56": [7.0, 5.52, 3.59], "O57": [8.26, 7.58, 9.74], "O58": [6.9, 6.16, 7.8], "O64": [9.68, 4.64, 3.75], "O65": [6.79, 10.02, 0.73], "O69": [6.02, 8.99, 8.67], "O70": [10.94, 7.81, 10.11], "O72": [2.91, 7.61, 5.53], "O73": [3.65, 6.67, 3.09], "O79": [1.14, 6.38, 4.23], "O84": [1.88, 7.77, 1.76], "O85": [5.47, 7.75, 6.24], "O87": [7.72, 7.02, 1.82], "O90": [8.42, 0.73, 2.58], "O97": [7.05, 3.3, 2.44], "O98": [10.05, 2.82, 1.97], "O101": [5.87, 4.98, 0.72], "O104": [8.75, 4.73, 0.94], "O107": [4.28, 10.46, 9.64], "Pt110": [5.98, 7.49, 0.81]}}, {"charge": "−3", "unpaired_electrons": 0, "carriers": "on or beside the defect", "lowest_of_the_charges_tried_at_fermi_levels": "above 4.46 eV", "formation_energy_in_r2scan_ev": 17.35, "correction_included_in_hse06_ev": 1.43, "bonds_of_the_added_Pt": "O at 2.02, O at 2.03, Al at 2.35 Å", "unpaired_electrons_tried_in_either_method": [0, 2], "starts": {"HSE06": 1, "r²SCAN": 14}, "largest_force_ev_per_angstrom": 0.034, "relaxed_positions_of_atoms_that_moved_over_0.15_angstrom": {"Al4": [9.12, 7.38, 0.61], "Al23": [4.81, 3.47, 0.74], "Al37": [0.93, 8.67, 8.8], "Al39": [5.99, 0.3, 9.25], "O47": [4.28, 8.15, 0.34], "O57": [8.25, 7.58, 9.59], "O65": [6.9, 10.31, 0.58], "O69": [6.06, 9.01, 8.84], "O70": [10.93, 7.83, 10.05], "O77": [9.55, 9.02, 1.22], "O87": [7.81, 7.07, 1.83], "O88": [10.32, 6.47, 1.64], "O95": [4.17, 3.24, 2.45], "O98": [9.95, 2.88, 1.79], "O103": [5.44, 1.93, 0.42], "O104": [8.6, 4.81, 0.81], "O108": [1.63, 9.75, 10.11], "Pt110": [6.13, 7.99, 1.14]}}]}